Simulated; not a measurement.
{"formula": "Bi2AlTe2BrCl4", "space_group": "C2/c", "property": "effective masses", "method": {"name": "r²SCAN+rVV10 without spin–orbit coupling or phonons, as the bare bands' conductivity masses, averaged over each edge's carriers at 300 K", "program": "The DFT code and BoltzTraP2 26.3.1", "known_error": "In our tests on two lead chalcogenides, of whose gaps spin–orbit coupling takes much, masses without it were about four times the measured ones or more."}, "notes": ["The layers lie in the bc plane.", "A carrier's mass is the harmonic mean over directions.", "The distance to the next band is the least at one k-point, among the states within 0.1 eV of the edge.", "Values are capped at 50 mₑ. A heavier mass is only rough, and the interpolation's noise can make it far too light.", "Coordinates of k are in the reciprocal axes of the conventional cell.", "The remaining notes are on the crystal's structure and ground state.", "The ground state's band edges weren't searched for again with spin–orbit coupling, so its gap with that may be too wide. The ground state's two gaps alone don't show whether spin–orbit coupling has inverted the bands.", "Without spin–orbit coupling, the gap in r²SCAN+rVV10 of a compound of Pb, Bi or Po can be far wider than the real one, as it is in PbTe and Bi₂Te₃.", "With spin–orbit coupling a gap in r²SCAN+rVV10 is usually too narrow, unless the bands are inverted, so it needn't be nearer the real one than the gap without."], "caution": "Some of these results are doubtful; see the notes after them.", "values": {"electron_mass_mₑ": 0.24, "electron_masses_by_direction_mₑ": {"along b": 0.12, "along c": 0.25, "normal to the bc plane": "over 50"}, "electron_mass_within_layers_mₑ": 0.16, "electron_density_of_states_mass_mₑ": 0.75, "effective_density_of_conduction_states_at_300_K_per_cm3": 1.6e+19, "conduction_bottom_at": "zone-boundary point k = (1, 0, 0)", "distance_to_the_next_conduction_band_eV": 0.46, "hole_mass_mₑ": 0.97, "hole_masses_by_direction_mₑ": {"along b": 0.51, "along c": 0.89, "normal to the bc plane": "over 50"}, "hole_mass_within_layers_mₑ": 0.65, "hole_density_of_states_mass_mₑ": 1.9, "effective_density_of_valence_states_at_300_K_per_cm3": 6.4e+19, "valence_top_at": "Γ", "distance_to_the_next_valence_band_eV": 0.26}, "structure": {"cell": {"a": 21.138, "b": 8.539, "c": 13.392, "beta": 99.06}, "sites": [["Bi", "8f", 0.0614, 0.1273, 0.1128], ["Bi", "8f", 0.067, 0.378, 0.6124], ["Al", "8f", 0.2339, 0.3757, 0.1754], ["Te", "8f", 0.0736, 0.3729, 0.9585], ["Te", "8f", 0.0798, 0.1234, 0.4641], ["Br", "4e", 0, 0.3749, 0.25], ["Br", "4e", 0, 0.8754, 0.25], ["Cl", "8f", 0.1658, 0.13, 0.766], ["Cl", "8f", 0.1691, 0.3846, 0.2831], ["Cl", "8f", 0.2097, 0.1614, 0.0923], ["Cl", "8f", 0.2159, 0.4177, 0.5829]], "relaxed_in": "r²SCAN+rVV10", "starting_structure": "a measured one from the Crystallography Open Database"}, "ground_state": {"method": "r²SCAN+rVV10", "program": "dft", "energy_above_hull_meV_per_atom": 2, "magnetic_order": "none"}, "notes_on_the_results": {"notes": ["Spin–orbit coupling, which is left out, takes much of HSE06's gap, so the real masses may be far from these, and even several times lighter.", "The conduction band comes within 0.02 eV of its bottom at Γ too.", "Electrons, whose edge lies at the zone-boundary point k = (1, 0, 0): 0.12 mₑ along b, 0.25 along c and 470 normal to the bc plane, with a harmonic mean of 0.24. Within the layers the mass runs from 0.12 mₑ along b to 0.25 along c, with a harmonic mean of 0.16. Their band comes within 0.02 eV of that edge at Γ, where the gap counts as direct. Their density-of-states mass, with all bands and valleys, is 0.75 mₑ. At the edge's own wavevector, the next band lies 0.56 eV higher. Among the states within 0.1 eV of the edge, that vertical distance falls to about 0.46 eV.", "Holes, whose edge lies at Γ: 0.51 mₑ along b, 0.89 along c and 160 normal to the bc plane, with a harmonic mean of 0.97. Within the layers the mass runs from 0.51 mₑ along b to 0.89 along c, with a harmonic mean of 0.65. Their density-of-states mass, with all bands and valleys, is 1.86 mₑ. At the edge's own wavevector, the next band lies 0.49 eV lower. Among the states within 0.1 eV of the edge, that vertical distance falls to about 0.26 eV.", "HSE06 puts the valence top at zone-boundary point k = (1, 0, 0), so the holes' masses may differ from these."]}, "run_times": {"this_property": ["r²SCAN+rVV10 single point with band energies, 7 runs (40 atoms, 9 k-points): from 7 s (bands at 1 k-point) to 2.7 min (bands at 320 k-points) on 16 vCPUs (AMD EPYC), summing to 9.6 min.", "BoltzTraP2, band interpolation and Boltzmann transport (40 atoms, 3 bands, 599 irreducible k-points): 7 s on 4 vCPUs (AMD EPYC).", "Together these used 2.6 vCPU-hours."]}}